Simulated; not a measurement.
{"formula": "Cs4Pa3PuS12", "space_group": "Im-3m", "property": "magnetic ground state among collinear orders", "method": {"name": "r²SCAN+rVV10", "program": "dft", "known_error": "On compounds of Ce, Yb and the actinides in our tests, it told rightly whether a magnet has a net moment or is an antiferromagnet in 29 of 41, and gave moments to 30 of 43 that have no magnetic order."}, "notes": ["The moments are spins alone, and a site's is that within a sphere whose radius is about 0.4 of its atom's shortest bond.", "A label such as S2 counts that element's sites, in the structure's order.", "Few compounds of Pa have been made, so a missing competing phase is likelier than usual.", "A partly filled 5f shell has several states in r²SCAN, and a calculation can end in one that is up to 0.1 eV per atom above the lowest, with another gap and another ranking of the magnetic orders.", "The moments on plutonium are the spins alone, without the orbital moment, which opposes the spin and is usually as large or larger. The real moments on plutonium, and their order, may be quite different, or they may vanish.", "r²SCAN puts the filled 5f levels of plutonium too high and the empty ones too low, so the real gap may be much wider than r²SCAN's."], "caution": "Some of these results are doubtful; see the notes after them.", "values": {"magnetic_order": "antiferromagnetic", "kind_of_order_is_decided_in_this_method": false, "net_moment_μB_per_formula_unit": 0.0, "site_moments_μB": {"Pu": [3.56, -3.56], "S2": [0.09, -0.09]}, "list_of_orders": [{"order": "the ground state's order (spins opposed in half of the Pu–Pu pairs at 9.09 Å)", "energy_meV_per_magnetic_atom": -10.2}, {"order": "parallel spins", "energy_meV_per_magnetic_atom": 0}, {"order": "spins opposed in all of the Pu–Pu pairs at 9.09 Å", "energy_meV_per_magnetic_atom": 0.4}]}, "structure": {"cell": {"a": 10.499}, "sites": [["Cs", "8c", 0.25, 0.25, 0.25], ["Pa", "6b", 0, 0.5, 0.5], ["Pu", "2a", 0, 0, 0], ["S", "12d", 0.25, 0, 0.5], ["S", "12e", 0.2495, 0, 0]], "relaxed_in": "r²SCAN+rVV10", "starting_structure": "a calculated one from the Alexandria database"}, "ground_state": {"method": "r²SCAN+rVV10", "program": "dft", "energy_above_hull_meV_per_atom": 42}, "notes_on_the_results": {"notes": ["Its opposed spins lie so far apart that its lead over parallel ones probably comes from another filling of the orbitals, and not from their coupling, so the kind of order isn't decided.", "By their coarse meshes of k-points, the list's energies can be several meV off.", "Spins are opposed in half of the Pu–Pu pairs at 9.09 Å and in 2/3 at 10.50 Å. The spins form alternating (110) layers, 7.4 Å apart. With its spins parallel, the net moment is 3.00 μB per formula unit, which counts the spin outside the spheres too.", "This is the lowest state found from seven collinear starts. The list's distances and energies, per Pu, are from rougher runs with fewer k-points, on the structure relaxed from parallel spins. With the full k-points, and relaxed only where that promised a gain, this state lies 10.0 meV per Pu below parallel spins. Relaxing this order promised next to no gain, so its structure is the one to which the parallel start relaxed.", "Its bands and formation energy have no values with spin–orbit coupling, since the further runs for that didn't find the crystal's gap again, even without the coupling.", "The sizes of their spin moments in μB with the coupling, and in brackets without it, are: Pu 3.29 (3.56 to 3.85), net 0.00 (0.47) per formula unit."]}}